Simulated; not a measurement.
{"material": "amorphous SiO₂", "defect": "Ce in place of Si", "method": "These results are calculated by density functional theory, in the hybrid HSE06 unless a key names another functional. The film is modelled by 6 periodic cells, with no surface, which were chosen from 12 for a low energy, a wide gap and few dangling bonds. First the learned potential PET-MAD-S 1.6 quenched them from the melt at about 80 K/ps, with springs to keep hot anions from pairing. r²SCAN then aged each by keeping whichever of over 100 local disturbances lowered it, and r²SCAN+rVV10 relaxed it to zero stress. Plain r²SCAN then relaxed its atoms once more. Each site is a random Si atom of a cell. The film only relaxes about the defect, and isn't melted or annealed with it, so an impurity that was there during growth may be bonded otherwise. Our plane-wave PAW DFT code relaxed each charge at fixed volume and spin, first in r²SCAN (500 eV) from distorted starts and from the neighbouring charges' structures, and then in HSE06 (450 eV) from the best of those, at the k-point (¼, ¼, ¼), with Γ too for the band edges. Spin–orbit coupling and zero-point motion are left out. Charged cells have Kumagai and Oba's correction, and vertical levels that of Gake et al., both in our own code, with the film's dielectric constants from perturbation theory in r²SCAN, at Γ in one to three of its cells.", "known_error": "In our tests, mostly on vacancies, H and main-group guests in oxides and nitrides, a site's thermodynamic level in HSE06 moved by 0.05 eV in VASP at the same structures (root mean square), by 0.2 in a cell four times as large, and by 0.2 with 60% more starts, which moved a mean of six sites by 0.1. Most hardly moved, and a few by 1 eV or more. Those starts moved HSE06's vertical levels by 0.4 eV, and formation energies in both HSE06 and r²SCAN by 0.2, apart from two sites in Si₃N₄. Where we compared them, HSE06's gaps of such cells lay from about 1.5 eV under measured ones (SiO₂ and AlN) to about 1 over (Nb₂O₅), so whether a level near an edge is in a real film's gap isn't settled.", "check_against_measurements": "In HSE06, eleven vertical levels in amorphous oxides were 0.9 eV from measured absorption, photoemission and detrapping energies (root mean square), which misses our bar of 0.6, though an absorption also has the attraction that these leave out. The error in a change was 1.2 eV, against 2.1 for predicting none. HSE06's thermodynamic levels in two silicate glasses failed against redox potentials in melts: under 80% of pairs were in order, and changes were worse than predicting none. A melt compensates each charge and these cells don't, and the errors follow the defect's charge, by about 1 eV for each unit.", "warnings": ["Some of these results are doubtful; see the notes after them."], "definitions": "A level is the Fermi level at which two relaxed charges are equal in energy, whatever barrier lies between them. A vertical level keeps the atoms of its first charge, and has no attraction between electron and hole. Each method's edges are its own highest filled and lowest empty levels of the same cell with nothing added. They can be tail states, and they and the film's own traps can lie on the miscoordinated atoms that a fast quench leaves. U is the level at which a charge gains an electron less that at which it loses one. It is given only at sites where every carrier is on or beside the defect, and the spin on the Ce changes in both steps with no bond between anions made or broken, so its mean needn't be the difference of the mean levels. A carrier counts as spread if under about half of it lies in a sphere of 15 atoms' volume. So small a cell can't hold a shallow, hydrogen-like state. A state with no unpaired electron is spin-restricted. Each method has its own state of each charge, which is the lowest that it found, except that one with a spread carrier has to be 0.7 eV lower to count, and one with a carrier trapped elsewhere 0.5 eV. Charges that weren't tried can be lower, as the film itself can trap further carriers. A bond is any contact within 0.45 Å of the covalent radii's sum that no third atom bridges at over 80°. Formation energies have the Fermi level at the method's own valence edge, and exchange atoms with fcc Ce and Si. They leave out what the glass itself gained, where undoing the defect shows a gain. If the Ce held all the change, its formal valence would be the charge plus 4. An atom's spin or share is that in its Voronoi cell.", "charges_tried": ["+1", "0", "−1"], "site": "3 of 6", "place_angstrom": [5.14, 1.8, 2.71], "bonds_of_the_Si_that_was_there_in_r2scan": "O at 1.61, O at 1.62, O at 1.62, O at 1.64 Å", "the_host_cells_atoms_by_number_of_bonds_in_r2scan": {"O": {"2": 72}, "Si": {"4": 36}}, "structure_before_relaxing_made_from_the_r2scan_host": {"lattice_angstrom": [[11.573, 0.278, -0.173], [0.278, 11.647, -0.398], [-0.173, -0.398, 12.012]], "positions_angstrom": {"O1": [11.55, 1.8, 0.83], "O2": [6.22, 11.76, 7.34], "O3": [9.06, 4.94, 7.55], "O4": [9.46, 1.67, 4.5], "O5": [2.82, 9.29, 10.07], "O6": [7.83, 0.16, 9.58], "O7": [5.97, 9.45, 3.18], "O8": [5.04, 8.09, 9.3], "O9": [9.36, 8.62, 0.98], "O10": [10.92, 0.62, 6.37], "O11": [7.13, 5.08, 9.16], "O12": [0.29, 8.32, 0.13], "O13": [6.18, 2.17, 6.28], "O14": [11.46, 4.52, 8.47], "O15": [6.84, 6.25, 6.73], "O16": [9.42, 6.23, 2.07], "O17": [9.95, 2.42, 8.13], "O18": [7.97, 3.73, 5.26], "O19": [4.25, 6.67, 6.3], "O20": [4.4, 7.66, 2.12], "O21": [3.64, 11.32, 11.55], "O22": [7.16, 9.54, 8.37], "O23": [1.06, 10.72, 11.32], "O24": [9.03, 8.34, 3.58], "O25": [0.81, 1.28, 8.5], "O26": [10.84, 4.31, 1.14], "O27": [2.21, 3.88, 9.85], "O28": [11.27, 8.5, 5.04], "O29": [9.69, 3.98, 3.41], "O30": [7.28, 8.12, 10.61], "O31": [9.84, 0.25, 11.17], "O32": [7.1, 7.46, 2.0], "O33": [9.38, 9.54, 9.69], "O34": [6.67, 11.41, 4.75], "O35": [1.03, 6.26, 1.43], "O36": [5.77, 2.05, 1.22], "O37": [2.91, 9.65, 0.79], "O38": [0.55, 5.64, 10.83], "O39": [10.62, 11.47, 8.32], "O40": [3.7, 2.53, 2.79], "O41": [3.81, 9.52, 7.5], "O42": [4.88, 0.26, 3.14], "O43": [10.87, 10.9, 0.81], "O44": [11.3, 9.16, 2.58], "O45": [2.97, 0.24, 9.46], "O46": [2.83, 4.79, 7.46], "O47": [3.2, 2.32, 7.94], "O48": [2.83, 7.27, -0.07], "O49": [8.33, 0.5, 6.56], "O50": [5.54, 6.06, 10.92], "O51": [5.14, 8.74, -0.09], "O52": [2.07, 9.24, 5.57], "O53": [10.55, 3.68, 5.95], "O54": [6.18, 2.53, 3.71], "O55": [4.28, 10.4, 4.9], "O56": [2.76, 7.27, 8.41], "O57": [4.34, 1.89, 10.96], "O58": [8.51, 7.28, 8.47], "O59": [1.81, 7.33, 3.75], "O60": [1.57, 6.69, 6.22], "O61": [5.64, 11.17, 9.85], "O62": [9.91, 10.68, 4.3], "O63": [0.06, 3.0, 11.02], "O64": [4.72, 4.18, 9.17], "O65": [2.75, 4.99, 2.92], "O66": [5.87, 7.0, 4.3], "O67": [11.7, 5.56, 3.37], "O68": [1.82, 3.33, 1.11], "O69": [5.49, 4.56, 5.28], "O70": [2.43, 0.01, 6.89], "O71": [6.23, 3.59, 11.29], "O72": [4.28, 4.17, 0.85], "Si73": [10.28, 3.91, 7.55], "Si74": [9.55, 11.15, 9.48], "Si75": [2.54, 10.13, 11.44], "Si76": [1.23, 6.99, 0.02], "Si77": [10.85, 9.31, 1.02], "Si78": [2.36, 0.97, 8.18], "Si79": [3.82, 8.29, 0.74], "Si80": [5.73, 7.65, 10.69], "Si81": [1.28, 7.89, 5.18], "Si82": [9.57, 0.42, 5.51], "Si83": [10.37, 9.19, 3.91], "Si84": [8.11, 8.6, 9.3], "Si85": [7.85, 5.89, 7.96], "Si86": [3.59, 8.6, 8.82], "Si87": [5.63, 6.13, 5.65], "Si88": [6.75, 11.07, 8.69], "Si89": [8.7, 7.67, 2.13], "Si90": [5.91, 4.7, 10.13], "Si91": [0.65, 4.19, 10.08], "Si92": [2.87, 6.34, 7.09], "Si93": [5.47, 10.8, 3.89], "Si94": [10.89, 1.11, 7.92], "Si95": [5.82, 7.87, 2.92], "Si96": [3.24, 10.19, 6.12], "Si97": [6.72, 0.65, 6.44], "Si98": [4.03, 0.35, 10.66], "Si99": [0.32, 3.05, 0.6], "Si100": [9.45, 3.27, 4.8], "Si101": [10.43, 5.05, 2.49], "Si102": [5.29, 3.13, 0.09], "Si103": [1.47, 5.98, 2.95], "Si104": [3.26, 3.78, 8.63], "Si105": [3.12, 3.77, 1.92], "Si106": [6.44, 3.27, 5.12], "Si107": [11.2, 0.36, 0.21], "Ce108": [5.14, 1.8, 2.71]}}, "gap_in_hse06_ev": 7.48, "gap_in_r2scan_ev": 6.37, "levels": [{"charges": "+1/0", "above_valence_edge_in_hse06_ev": 0.4, "below_conduction_edge_in_hse06_ev": 7.08, "above_valence_edge_in_r2scan_ev": -0.21, "notes_on_hse06": ["Here the spin changes on the atoms beside the Ce, and hardly on the Ce itself."]}, {"charges": "0/−1", "above_valence_edge_in_hse06_ev": 4.47, "below_conduction_edge_in_hse06_ev": 3.01, "above_valence_edge_in_r2scan_ev": 3.98}], "vertical_levels": [{"from_charge": "+1", "to_charge": "0", "above_valence_edge_in_hse06_ev": 2.15, "below_conduction_edge_in_hse06_ev": 5.33}, {"from_charge": "0", "to_charge": "+1", "above_valence_edge_in_hse06_ev": -0.44, "below_conduction_edge_in_hse06_ev": 7.92, "notes_on_hse06": ["Here it lies within the valence band."]}, {"from_charge": "0", "to_charge": "−1", "above_valence_edge_in_hse06_ev": 5.82, "below_conduction_edge_in_hse06_ev": 1.65}, {"from_charge": "−1", "to_charge": "0", "above_valence_edge_in_hse06_ev": 3.15, "below_conduction_edge_in_hse06_ev": 4.33}], "states_in_hse06": [{"charge": "+1", "unpaired_electrons": 1, "carriers": "on or beside the defect", "lowest_of_the_charges_tried_at_fermi_levels": "below 0.40 eV", "formation_energy_in_r2scan_ev": -0.41, "correction_included_in_hse06_ev": 0.63, "bonds_of_the_added_Ce": "O at 2.02, O at 2.04, O at 2.06, O at 2.47, O at 2.60 Å", "atoms_with_most_spin": [{"atom": "O36", "spin": 0.86, "from_the_added_atom_angstrom": 2.5, "bonds": "Si at 1.68, Ce at 2.47 Å"}, {"atom": "O57", "spin": 0.1, "from_the_added_atom_angstrom": 4.0, "bonds": "Si at 1.60, Si at 1.62 Å"}], "other_minima": [{"uncorrected_energy_over_this_in_hse06_ev": 0.07, "unpaired_electrons": 1}], "unpaired_electrons_tried_in_either_method": [1], "starts": {"HSE06": 3, "r²SCAN": 9}, "largest_force_ev_per_angstrom": 0.028, "relaxed_positions_of_atoms_that_moved_over_0.15_angstrom": {"O4": [9.28, 1.68, 4.6], "O5": [2.55, 9.14, 10.29], "O7": [6.17, 9.25, 3.6], "O8": [4.92, 8.43, 9.42], "O13": [6.47, 2.21, 6.35], "O18": [8.01, 3.93, 5.14], "O20": [4.44, 7.75, 2.26], "O23": [1.09, 10.85, 11.51], "O29": [9.79, 3.8, 3.31], "O34": [6.24, 11.66, 4.64], "O36": [6.13, 2.13, 0.92], "O37": [2.92, 9.67, 0.94], "O40": [3.38, 2.33, 2.7], "O41": [3.14, 9.39, 7.74], "O42": [4.09, -0.56, 3.55], "O46": [2.73, 4.76, 7.34], "O48": [2.88, 7.27, 0.07], "O49": [8.21, 0.14, 6.39], "O50": [5.39, 6.21, 10.71], "O52": [1.99, 9.36, 5.37], "O54": [6.09, 2.64, 3.81], "O55": [4.54, 9.83, 5.58], "O56": [2.87, 6.99, 8.7], "O59": [1.83, 7.19, 3.89], "O60": [1.61, 6.95, 6.45], "O62": [10.0, 10.71, 4.13], "O66": [5.84, 6.76, 4.3], "O68": [1.79, 3.39, 0.93], "O69": [5.48, 4.52, 5.58], "O70": [2.58, -0.02, 6.86], "O71": [6.12, 3.79, 11.18], "O72": [4.33, 4.09, 1.0], "Si75": [2.5, 10.11, 11.58], "Si80": [5.67, 7.8, 10.7], "Si86": [3.35, 8.49, 9.05], "Si90": [5.82, 4.85, 9.98], "Si93": [5.27, 10.37, 4.28], "Si95": [5.88, 7.75, 3.04], "Si96": [3.11, 10.05, 6.3], "Si102": [5.3, 3.28, 0.01], "Ce108": [5.02, 1.16, 2.9]}}, {"charge": "0", "unpaired_electrons": 0, "lowest_of_the_charges_tried_at_fermi_levels": "above 0.40 eV and below 4.47 eV", "formation_energy_in_r2scan_ev": -0.62, "bonds_of_the_added_Ce": "O at 2.06, O at 2.07, O at 2.12, O at 2.14, O at 2.75 Å", "unpaired_electrons_tried_in_either_method": [0], "starts": {"HSE06": 1, "r²SCAN": 7}, "largest_force_ev_per_angstrom": 0.011, "relaxed_positions_of_atoms_that_moved_over_0.15_angstrom": {"O4": [9.3, 1.69, 4.61], "O5": [2.61, 9.16, 10.23], "O7": [6.22, 9.22, 3.63], "O8": [4.95, 8.32, 9.4], "O13": [6.47, 2.2, 6.4], "O15": [6.9, 6.41, 6.75], "O18": [8.03, 3.93, 5.26], "O20": [4.45, 7.79, 2.26], "O29": [9.75, 3.84, 3.36], "O34": [6.32, 11.67, 4.61], "O36": [5.99, 2.01, 0.87], "O40": [3.47, 2.36, 2.65], "O41": [3.28, 9.37, 7.67], "O42": [4.26, -0.53, 3.34], "O46": [2.73, 4.74, 7.35], "O48": [2.87, 7.28, 0.1], "O49": [8.23, 0.15, 6.42], "O50": [5.45, 6.14, 10.78], "O52": [1.98, 9.32, 5.38], "O54": [6.18, 2.7, 3.85], "O55": [4.5, 9.93, 5.43], "O56": [2.83, 7.01, 8.67], "O59": [1.83, 7.17, 3.86], "O60": [1.6, 6.9, 6.41], "O62": [10.03, 10.71, 4.15], "O64": [4.68, 4.25, 9.03], "O66": [5.82, 6.74, 4.3], "O68": [1.77, 3.4, 0.96], "O69": [5.49, 4.51, 5.65], "O71": [6.15, 3.67, 11.13], "Si86": [3.4, 8.49, 9.01], "Si90": [5.84, 4.78, 10.0], "Si93": [5.32, 10.44, 4.16], "Si95": [5.89, 7.75, 3.05], "Si96": [3.12, 10.06, 6.24], "Si106": [6.53, 3.34, 5.26], "Ce108": [5.21, 1.27, 2.7]}}, {"charge": "−1", "unpaired_electrons": 1, "carriers": "on or beside the defect", "lowest_of_the_charges_tried_at_fermi_levels": "above 4.47 eV", "formation_energy_in_r2scan_ev": 3.36, "correction_included_in_hse06_ev": 0.21, "bonds_of_the_added_Ce": "O at 2.18, O at 2.20, O at 2.26, O at 2.31, O at 2.81 Å", "atoms_with_most_spin": [{"atom": "Ce108", "spin": 0.99}], "unpaired_electrons_tried_in_either_method": [1], "starts": {"HSE06": 1, "r²SCAN": 8}, "largest_force_ev_per_angstrom": 0.033, "relaxed_positions_of_atoms_that_moved_over_0.15_angstrom": {"O4": [9.3, 1.7, 4.63], "O5": [2.6, 9.1, 10.26], "O7": [6.25, 9.15, 3.72], "O8": [4.93, 8.3, 9.39], "O13": [6.49, 2.17, 6.38], "O15": [6.91, 6.42, 6.74], "O18": [8.02, 3.93, 5.28], "O20": [4.48, 7.77, 2.27], "O29": [9.74, 3.84, 3.37], "O34": [6.31, 11.59, 4.64], "O36": [6.06, 1.92, 0.74], "O40": [3.3, 2.32, 2.63], "O41": [3.18, 9.33, 7.71], "O42": [4.12, -0.74, 3.47], "O46": [2.71, 4.72, 7.33], "O48": [2.86, 7.26, 0.13], "O49": [8.23, 0.13, 6.43], "O50": [5.42, 6.13, 10.79], "O52": [2.04, 9.31, 5.35], "O54": [6.17, 2.73, 3.81], "O55": [4.59, 9.84, 5.59], "O56": [2.83, 6.96, 8.68], "O57": [4.21, 1.93, 10.82], "O59": [1.83, 7.15, 3.86], "O60": [1.61, 6.9, 6.42], "O62": [10.04, 10.72, 4.15], "O64": [4.65, 4.27, 9.01], "O65": [2.78, 4.94, 2.78], "O66": [5.82, 6.65, 4.29], "O67": [11.75, 5.39, 3.36], "O68": [1.77, 3.51, 0.86], "O69": [5.5, 4.48, 5.72], "O71": [6.14, 3.65, 11.09], "O72": [4.35, 4.0, 0.84], "Si79": [3.85, 8.34, 0.88], "Si86": [3.37, 8.45, 9.02], "Si90": [5.81, 4.78, 10.0], "Si93": [5.29, 10.35, 4.23], "Si95": [5.9, 7.72, 3.08], "Si96": [3.15, 10.03, 6.26], "Si102": [5.34, 3.07, -0.06], "Si105": [3.08, 3.65, 1.82], "Ce108": [5.15, 1.16, 2.66]}}], "notes_on_the_results": {"warnings": ["HSE06 often shares a hole between two O in silica, as at five of our six sites of Al there, where spin resonance finds it on one."]}}